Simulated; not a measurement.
{"formula": "KCrUO6", "space_group": "P2_1/c", "property": "effective masses", "method": {"name": "r²SCAN+U without spin–orbit coupling or phonons, as the bare bands' conductivity masses, averaged over each edge's carriers at 300 K", "program": "The DFT code and BoltzTraP2 26.3.1"}, "notes": ["A carrier's mass is the harmonic mean over directions.", "The distance to the next band is the least at one k-point, among the states within 0.1 eV of the edge.", "The moments are held in their order, which a real crystal may have lost at 300 K. Another order, even of nearly the same energy, can halve or double a heavy mass.", "Values are capped at 50 mₑ. A heavier mass is only rough, and the interpolation's noise can make it far too light.", "These masses can depend strongly on the U, and with the same U two codes differed by a quarter in one of our tests. Real carriers in such a crystal may hop as small polarons, which are left out.", "In reality an actinide's 5f bands are much changed by spin–orbit coupling and by correlation, which are left out, so the figures for any edge that is made of them are only a rough guide.", "Coordinates of k are in the reciprocal axes of the conventional cell.", "The remaining notes are on the crystal's structure and ground state.", "In our tests on oxides, the gap in r²SCAN with a U missed measured ones by 0.5 eV on average, and was about as often too wide as too narrow.", "With spin–orbit coupling a gap in r²SCAN+U is usually too narrow, so it needn't be nearer the real one than the gap without.", "r²SCAN+U can choose the wrong magnetic order, or give one to a crystal that really has none."], "caution": "Some of these results are doubtful; see the notes after them.", "structure": {"cell": {"a": 6.632, "b": 8.313, "c": 10.479, "beta": 103.58}, "sites": [["K", "4e", 0.037, 0.2235, 0.3438], ["Cr", "4e", 0.378, 0.642, 0.9478], ["U", "4e", 0.4852, 0.0207, 0.1776], ["O", "4e", 0.1403, 0.6295, 0.9461], ["O", "4e", 0.2117, 0.0667, 0.1292], ["O", "4e", 0.2412, 0.0251, 0.768], ["O", "4e", 0.4078, 0.709, 0.7876], ["O", "4e", 0.4543, 0.0624, 0.3968], ["O", "4e", 0.4658, 0.6587, 0.5074]], "relaxed_in": "r²SCAN+U (U = 1 eV on Cr and 1 eV on uranium)", "starting_structure": "a measured one from the Crystallography Open Database"}, "values": {"electron_mass_mₑ": 40, "electron_masses_by_direction_mₑ": {"along b": 16, "at 5° from a": "over 50", "at 5° from the normal to the ab plane": "over 50"}, "electron_density_of_states_mass_mₑ": 20, "effective_density_of_conduction_states_at_300_K_per_cm3": 2.2e+21, "conduction_bottom_at": "zone-boundary point k = (0.5, 0.5, 0)", "distance_to_the_next_conduction_band_of_its_spin_eV": 0.0, "hole_mass_mₑ": 49, "hole_masses_by_direction_mₑ": {"along b": 23, "along c": "over 50", "normal to the bc plane": "over 50"}, "hole_density_of_states_mass_mₑ": 18, "effective_density_of_valence_states_at_300_K_per_cm3": 1.9e+21, "valence_top_at": "zone-boundary point k = (0, 0, 0.5)", "distance_to_the_next_valence_band_of_its_spin_eV": 0.2}, "ground_state": {"method": "r²SCAN+U", "program": "dft", "energy_above_hull_meV_per_atom": 0, "magnetic_order": "antiferromagnetic"}, "notes_on_the_results": {"notes": ["The conduction band comes within 0.02 eV of its bottom at a point near k = (0.17, 0.37, −0.33) too.", "Electrons, whose edge lies at the zone-boundary point k = (0.5, 0.5, 0): 16.1 mₑ along b, 93 at 5° from a and 370 at 5° from the normal to the ab plane, with a harmonic mean of 39.6. Their band comes within 0.02 eV of that edge at a point near k = (0.17, 0.37, −0.33), where the gap counts as direct. Their density-of-states mass, with all bands and valleys, is 19.8 mₑ. At the edge's own wavevector, the next band of its spin lies 0.19 eV higher. Among the states within 0.1 eV of the edge, that vertical distance falls to zero.", "The valence band comes within 0.02 eV of its top at a point near k = (0.17, 0.37, −0.33) too.", "Holes, whose edge lies at the zone-boundary point k = (0, 0, 0.5): 23.3 mₑ along b, 56 along c and 1700 normal to the bc plane, with a harmonic mean of 48.9. Their band comes within 0.02 eV of that edge at a point near k = (0.17, 0.37, −0.33), where the gap counts as direct. Their density-of-states mass, with all bands and valleys, is 17.8 mₑ. At the edge's own wavevector, the next band of its spin lies 0.26 eV lower. Among the states within 0.1 eV of the edge, that vertical distance falls to about 0.20 eV.", "The gap of these bands, 1.93 eV, is well under HSE06's, 3.50, but HSE06 can overstate the gaps of such compounds, so either may be the nearer.", "The remaining notes are on the crystal's structure and ground state.", "The ground state's band edges weren't searched for again with spin–orbit coupling, so its gap with that may be too wide."], "on_the_method": {"known_error": "We have no test on magnets or on bands as narrow as its electrons' and holes', whose masses depend strongly on the functional and the U, and whose real carriers often hop as small polarons."}}, "run_times": {"this_property": ["r²SCAN+U single point with band energies, 8 runs (36 atoms, 72 k-points, spin-polarised): from 1.9 min (bands at 1 k-point) to 5.8 min (bands at 300 k-points) on 16 vCPUs (AMD EPYC), summing to 29 min.", "BoltzTraP2, band interpolation and Boltzmann transport (36 atoms, 28 bands, 461 irreducible k-points): 11 s on 4 vCPUs (Intel Xeon).", "Together these used 7.6 vCPU-hours."]}}